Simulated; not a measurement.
{"property": "migration barrier, by several methods", "host": "CdTe", "host_structure": "zinc-blende", "defect": "interstitial In", "charge": 3, "unpaired_electrons": 0, "definition": "The highest point of the lowest path that was found on which the guest can travel without end in at least one direction, counted from the defect's lowest form (a form is a relaxed local minimum), at a fixed charge and spin. As for diffusion in equilibrium, the path needn't pass through that form, though a guest that starts there has to get out of it first. The guest may take a host atom's site while that atom stays beside it (within 3.3 Å for the lowest form, unless the path has a lower one, and about 4.7 Å on the way, or 0.3 Å more in the larger cell). It leaves out the energy to form the defect, and any trapping at others. That path is r²SCAN's, for travel in all three dimensions. A rough first look in r²SCAN tried the charges +3 and +1. This one was taken as the lowest of those over part of the gap. It needn't be the stable one at a given Fermi level.", "in_every_method": "The structures are r²SCAN's, in fixed supercells on the host's r²SCAN lattice, and the other methods' values are at those. A method shares the doubts of those that it builds on. There is no zero-point, thermal or spin–orbit term, and the two functionals have no added dispersion term. The values are for supercells with no spin polarisation, and a state with opposite moments on two parts of the defect can be lower. A charged cell has a uniform background, and no correction, which would nearly cancel in a barrier.", "check_against_measurements": "Only the two functionals were set against measurements of anything like this defect. The search can miss a lower form or path, which no later method would mend, and a measured barrier can include trapping or be along a harder direction.", "methods": [{"method": "r²SCAN", "program": "dft", "how": "Plane-wave PAW DFT, on the host's r²SCAN lattice, with the supercell fixed and all atoms free. Forms were relaxed from many starts and joined by climbing-image elastic bands, in r²SCAN at 420 eV, in 64 sites with 2×2×2 k-points. The search then went on from its low forms and hops in 128 sites with one mean-value k-point. In all it took 40 relaxations and 10 bands in r²SCAN. r²SCAN's barrier is from single points on the deciding structures, at 520 eV with 2×2×2 k-points. Those runs were made earlier, and aren't among the times below.", "known_error": "It missed 10 loosely measured barriers of interstitials, most in nitrides, by 0.43 eV on average (at worst 1.15 too low).", "doubts": ["Some of these results are doubtful; see the notes after them."], "barrier_eV": 0.87, "notes_on_the_results": {"doubts": ["In r²SCAN a form with the displaced host atom further from the guest, or the host further rearranged, lies up to 0.6 eV below the lowest compact form. It isn't the zero here, so the barrier may be too low by that much, or the defect may break up before it travels."]}}, {"method": "HSE06", "program": "dft", "how": "r²SCAN's value, plus the change from r²SCAN to HSE06 in self-consistent single points, in 64 sites at 520 eV with 2×2×2 k-points.", "known_error": "With its own structures it did about as well as r²SCAN on those.", "barrier_eV": 0.96}, {"method": "RPA+ on r²SCAN's orbitals", "program": "dft", "how": "r²SCAN's value, plus the change from r²SCAN to exact exchange with random-phase correlation and a local short-range correction, evaluated once on r²SCAN's orbitals. That is for the whole cell of 64 sites at 500 eV, without the cores' correlation, at the one k-point (½, ½, 0).", "known_error": "It wasn't checked on this sort of defect, and was no nearer than r²SCAN to other guests' measured barriers. Another k-point moved its change by up to 0.24 eV in a test with a small gap, and by 0.03 or less in four others.", "doubts": ["Some of these results are doubtful; see the notes after them."], "barrier_eV": 0.95, "each_run_with_its_scf": ["61.4 minutes on 32 vCPUs, with 42 GiB", "71.4 minutes on 32 vCPUs, with 42 GiB"], "notes_on_the_results": {"doubts": ["r²SCAN's gap at that k-point is only 0.49 eV in one structure, and the RPA is unsure at small gaps."]}}, {"method": "RPA+ on HSE06's orbitals", "program": "dft", "how": "HSE06's value, plus the change from HSE06 to exact exchange with random-phase correlation and a local short-range correction, evaluated once on HSE06's orbitals. That is for the whole cell of 64 sites at 500 eV, without the cores' correlation, at the one k-point (½, ½, 0).", "known_error": "It wasn't checked on this sort of defect, and was no nearer than r²SCAN to other guests' measured barriers. Other k-points moved its change by up to 0.05 eV in five hops in Si and Ge.", "barrier_eV": 0.97, "each_run_with_its_scf": ["99.0 minutes on 60 vCPUs, with 51 GiB", "112.4 minutes on 60 vCPUs, with 51 GiB"]}, {"method": "CCSD(T) embedded in RPA+", "program": "dft", "how": "The value in RPA+ on HSE06's orbitals, plus the change when coupled cluster with singles, doubles and perturbative triples replaces it for a region around the defect, in the same cell and at the same k-point. It keeps about 8 to 11 virtual natural orbitals for each occupied one, with an MP2 correction for more. The rest of the crystal stays in RPA+.", "known_error": "It wasn't checked on this sort of defect, and was no nearer than r²SCAN to other guests' measured barriers. A larger region or more virtual orbitals moved it by up to 0.03 eV in five simple closed-shell hops.", "why_null": "It wasn't run, since a region of whole shells, with all the nearest neighbours of the atoms that change, would have over about 48 occupied orbitals, the limit that was set for these machines' memory.", "barrier_eV": null}], "structures": {"about": "r²SCAN's places in the smaller cell, in Å, of the atoms near the change, at the minimum and then at the saddle, where like atoms are paired by nearness. The saddle needn't lie beside the minimum, so the arrows needn't show a single hop, and an atom's periodic image may be nearer to the guest than the place that is shown.", "unit_cell_ang": [[6.557, 0.0, 0.0], [0.0, 6.557, 0.0], [0.0, 0.0, 6.557]], "supercell_ang": [[0.0, 0.0, 13.115], [13.115, 0.0, 0.0], [0.0, 13.115, 0.0]], "atoms": ["In 0.00 0.00 0.00 → 1.26 -1.26 1.27", "Te 1.63 1.63 1.63 → 1.66 1.57 1.68", "Te -1.63 1.63 -1.63 → -1.64 1.65 -1.64", "Te -1.63 -1.63 1.63 → -1.57 -1.68 1.66", "Te 1.63 -1.63 -1.63 → 1.67 -1.67 -1.55", "Cd 0.00 0.00 3.50 → -0.21 0.15 3.66", "Cd 3.50 0.00 0.00 → 3.66 0.20 -0.14", "Cd 0.00 -3.49 0.00 → -0.14 -3.67 -0.20"]}, "run_times": ["r²SCAN single point, in the DFT code, 2 runs (65 atoms): 60 to 63 s each on 16 vCPUs (AMD EPYC).", "HSE06 single point, in the DFT code, 2 runs (65 atoms): 353 to 430 s each on 16 vCPUs (AMD EPYC).", "RPA+ single point on r²SCAN's orbitals, in the DFT code, 2 runs (65 atoms): 3,682 to 4,285 s each on 32 vCPUs (AMD EPYC).", "RPA+ single point on HSE06's orbitals, in the DFT code, 2 runs (65 atoms): 5,940 to 6,745 s each on 60 vCPUs (Intel Xeon)."]}